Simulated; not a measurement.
{"formula": "C4H12AgCsN2O8S4", "space_group": "C2/c", "property": "spin–orbit splittings at the band edges", "method": {"name": "r²SCAN with spin–orbit coupling", "program": "dft", "known_error": "In our tests on 11 semiconductors with no atom heavier than tellurium, r²SCAN's split-off energies were typically 5% under the measured ones (in Carrier and Wei, arXiv:cond-mat/0403409), while its gaps are usually too narrow, and its spin splittings have had only one test against measurement (Sakano et al., arXiv:1205.3005)."}, "notes": ["The bands, and so the gap, were made self-consistent with spin–orbit coupling, with no atom moved.", "The crystal has an inversion, which with time reversal keeps every level twofold, so no band's spins are split.", "Coordinates of k are in the reciprocal axes of the conventional cell.", "The remaining notes are on the crystal's structure and ground state.", "r²SCAN+rVV10 puts Cu's and Ag's filled d levels too high, so such a compound's gap is typically 0.6 to 1.1 eV too narrow, and can close."], "structure": {"cell": {"a": 19.081, "b": 5.397, "c": 16.144, "beta": 117.83}, "sites": [["Cs", "4e", 0, 0.1505, 0.25], ["Ag", "4a", 0, 0, 0], ["C", "8f", 0.1647, 0.42, 1.0009], ["C", "8f", 0.1783, 0.2385, 0.7579], ["O", "8f", 0.0284, 0.3428, 0.6669], ["O", "8f", 0.1229, 0.3454, 0.1679], ["O", "8f", 0.1284, 0.121, 0.4506], ["O", "8f", 0.2363, 0.206, 0.6097], ["N", "8f", 0.0908, 0.2671, 0.5671], ["H", "8f", 0.1066, 0.3673, 0.9454], ["H", "8f", 0.1646, 0.0412, 0.7515], ["H", "8f", 0.182, 0.2992, 0.0612], ["H", "8f", 0.1802, 0.3173, 0.821], ["H", "8f", 0.2092, 0.4213, 0.9765], ["H", "8f", 0.2342, 0.2705, 0.7569], ["S", "8f", 0.1015, 0.3947, 0.6628], ["S", "8f", 0.1597, 0.2735, 0.5342]], "relaxed_in": "r²SCAN+rVV10", "starting_structure": "a measured one from the Crystallography Open Database"}, "values": {"r²SCAN_gap_without_the_coupling_eV": 4.77, "r²SCAN_gap_with_the_coupling_eV": 4.74, "valence_top_at": "near k = (0.5, 0.5, −0.17)", "conduction_bottom_at": "Γ", "valence_spin_splitting_meV": 0, "valence_spin_splitting_coefficient_α_eV_Å": 0, "conduction_spin_splitting_meV": 0, "conduction_spin_splitting_coefficient_α_eV_Å": 0}, "ground_state": {"method": "r²SCAN+rVV10", "program": "dft", "energy_above_hull_meV_per_atom": 248, "magnetic_order": "none"}, "notes_on_the_results": {"notes": ["Without the coupling, neither edge is a threefold level that lies clear of the other bands, so no split-off energy is given."]}, "run_times": {"this_property": ["r²SCAN single point, 2 runs (64 atoms): 9 s (24 k-points) and 25 s (54 k-points) on 16 vCPUs.", "r²SCAN single point with band energies, 2 runs (64 atoms, 24 k-points): 25 s (bands at 34 k-points) and 49 s (bands at 62 k-points) on 16 vCPUs.", "r²SCAN+SOC single point with band energies (64 atoms, 24 k-points, with a search for the band edges over many further k-points): 53 s on 16 vCPUs (Intel Xeon).", "Together these used 43 vCPU-minutes."]}}